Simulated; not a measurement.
{"formula": "Cu2BeSiS4", "space_group": "I-42m", "property": "point defect", "of": {"defect": "Mg on Cu's site"}, "method": {"name": "HSE06 supercell at one k-point, with the atoms held where r²SCAN left them after a search in PBEsol, and corrected for its size", "program": "VASP 6.6.1, with our DFT code for the band gap and the permittivities, and pydefect 0.10.1 for the correction"}, "notes": ["Charges from +1 to −1 were calculated, in a supercell of 48 atoms whose images lie 9.5 Å apart. There, at one mean-value k-point, away from Γ, VASP relaxed eleven defect structures with PBEsol, and then, with r²SCAN, the best at each charge that the defect held. A relaxation stops, often at its first step in the second functional, once it is predicted to gain under 4 meV more in the first or 8 meV in the second, and that gain is counted. One that runs out of steps may have up to 50 meV left. The size correction (after Kumagai and Oba) uses a static permittivity of 8.3 to 8.8 by axis.", "This Mg has its usual valence at a charge of +1, so at −1 the last electrons may be trapped on the host's atoms beside it, or lie in its own 3s shell. Only the nearest neighbours are listed, so longer bonds may be left out.", "The remaining notes are on the crystal's structure and ground state.", "r²SCAN puts Cu's and Ag's filled d levels too high, so such a compound's gap is typically 0.6 to 1.1 eV too narrow, and can close."], "caution": "Some of these results are doubtful; see the notes after them.", "values": {"host_band_gap_eV": 2.71, "stable_charges": [1, -1], "transition_levels": [{"charges": "+1/-1", "above_valence_band_eV": 2.19, "below_conduction_band_eV": 0.52}]}, "structure": {"cell": {"a": 5.005, "c": 10.596}, "sites": [["Cu", "4d", 0, 0.5, 0.25], ["Be", "2a", 0, 0, 0], ["Si", "2b", 0, 0, 0.5], ["S", "8i", 0.2493, 0.2493, 0.1158]], "relaxed_in": "r²SCAN", "starting_structure": "a calculated one, made by putting other elements into a structure from the Materials Project or the Crystallography Open Database and relaxing it with the learned potential PET-OMat"}, "ground_state": {"method": "r²SCAN", "program": "our DFT code", "energy_above_hull_meV_per_atom": 35, "magnetic_order": "none"}, "notes_on_the_results": {"notes": ["VASP then ran HSE06 on four of the defect's structures and on the perfect cell, with the atoms held. Those are the states that were stable in r²SCAN or might become so, and the hybrid hasn't tested any other charge. The valence-band top is the perfect cell's highest level, moved by r²SCAN's step from its k-point to the true top, and the gap of 2.7 eV is HSE06's by our DFT code.", "As the Fermi level rises through the gap, the defect's charge goes from +1 to −1. (+1/−1) lies 2.19 eV above the valence-band top and 0.52 eV below the conduction-band bottom. It takes more than one electron at once (negative U), and there the charge 0 lies 0.15 eV higher.", "Counting from the valence-band top, the study from r²SCAN's energies, in the same gap, has (+1/0) at 2.11 eV; (0/−1) unsettled at 2.41 eV. That study's energy at a charge of 0 isn't plain r²SCAN's, whose self-interaction tends to spread a carrier. The trapped electron's energy is taken from its orbital, as calculated in the same structure without that carrier. Not all of that study's levels are settled.", "At a charge of +1, it has 4 S at 2.36 Å, where Cu had 4 S at 2.27 Å. At a charge of −1, it has 4 S at 2.29 to 2.51 Å and 1 Si at 2.76 Å, where Cu had 4 S at 2.27 Å, and lies 0.4 Å off the site.", "With self-interaction taken out, the study in r²SCAN traps an electron 0.61 eV from the conduction-band bottom, at a charge of 0. Methods can differ by half an eV or more on such a carrier, even on one structure.", "HSE06 often makes so wide a gap too narrow, by a few tenths of an eV or, in the widest, by over 2 eV, so levels may lie further from one edge or both than is given, and one just inside the true gap may be missed.", "The remaining notes are on the crystal's structure and ground state.", "The crystal lies 35 meV per atom above another structure of this formula, one from our own calculations in space group I-4."], "on_the_method": {"known_error": "Twenty donors' levels were 0.13 eV from measured ones on average, but the eight deeper than 0.1 eV were 0.3 off and the worst 1.2."}}, "run_times": {"this_property": ["Our DFT code, r²SCAN single point (8 atoms, 75 k-points): 7 s on 4 vCPUs (AMD EPYC).", "Our DFT code, HSE06 single point with band energies (8 atoms, 75 k-points, bands at 4 k-points): 46 s on 16 vCPUs (AMD EPYC).", "Our DFT code, r²SCAN single point with band energies (8 atoms, 147 k-points, bands at 4 k-points): 11 s on 4 vCPUs (AMD EPYC).", "Our DFT code, r²SCAN DFPT Γ-point phonons, permittivity and Born charges with their ground state (8 atoms, 128 k-points, further k-points of its own for the field's response): 20 s on 16 vCPUs (AMD EPYC).", "pydefect, finite-size charge corrections, 15 runs: 2 to 3 s each on 4 vCPUs, summing to 34 s.", "Its runs, timed or not, include those on the perfect crystal, and the semilocal search for the defect's structures."]}}